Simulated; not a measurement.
{"material": "amorphous SiO₂/largely crystalline HfO₂ with an oxide layer of 75% Rb and 25% U", "family": "dipole layers between amorphous silica and largely crystalline hafnia", "design": {"dopant": "Rb", "codopant": "U", "share": 25}, "added_cations_1e14_per_cm2": {"Rb": 5.44, "U": 1.81}, "method": "Learned potentials made this structure. NEP89 quenched the two films, and PET-MAD relaxed them, and then, with every mass set to 25 u, melted the middle of the stack at 5000 K, held it at 3200 K for 4.5 ps, cooled it to 1400 K in 9 ps and then to 100 K, and relaxed it. r²SCAN at 500 eV (PAW, Γ point, dipole correction) then relaxed it for up to 12 steps, towards 0.12 eV/Å. Atoms tagged 0 stayed where the potentials put them, and those tagged 2 moved as one body. The undoped stacks' and crystalline oxides' values were calculated beforehand in the DFT code, with the same PAW files. A threshold shift is the vacuum step of a blank, which is the same stack with a layer of HfO₂, less this stack's.", "check_against_measurements": "This method missed its check: for six elements, differences between mean shifts were 0.32 V off, where 0.25 was allowed and predicting no change gives 0.44. That supports a large change's direction, and not its size. The other quantities are unchecked. No measured shift was compared for Rb. No measured shift was compared for U.", "limits": "There is no silicon channel, gate metal or fixed charge, and the layer was put at the interface by hand. The potentials have no explicit long-range electrostatics. PET-MAD's energies favour large dipoles more than r²SCAN's do, so it probably exaggerates differences between layers. The slab's free faces can set its gap. The melt's height is fixed by an assumed volume for each oxide, which the added thickness mostly repeats.", "note": "This is one small glass. Its step scatters from glass to glass by 0.6 to 1.2 V, depending on the layer, so only the mean of many is a prediction. A state's shares are as the DFT code divides it among the atoms, and another division would give other shares.", "zero_of_the_shifts": "The blank only adds HfO₂ to HfO₂, which should shift nothing, yet its vacuum step lies 0.26 ± 0.05 V from that of the stack with no layer, for an unknown cause. So the zero of these shifts is unsure by about that much, and those from the blank were mostly more negative than the measured ones.", "threshold_shift_of_all_cells_V": {"mean": -1.321, "standard_error": 0.109, "cells": 113, "mean_from_the_stack_with_no_layer": -1.048}, "r2SCAN": {"vacuum_step_hafnia_less_silica_eV": 1.456, "slab_gap_eV": 1.966, "highest_filled_state_shares": {"O": 0.94, "Si": 0.05, "Hf": 0.0, "U": 0.0, "Rb": 0.01}, "lowest_empty_state_shares": {"O": 0.11, "Si": 0.0, "Hf": 0.01, "U": 0.88, "Rb": 0.0}, "threshold_shift_V": -3.041, "largest_force_left_eV_per_angstrom": 0.086, "dopants": {"Rb": {"effective_coordination_number": 5.49, "oxygen_bond_angstrom": 2.936, "share_of_its_oxygens_on_Si": 0.6, "share_of_its_oxygens_on_Hf": 0.4}, "U": {"effective_coordination_number": 4.64, "oxygen_bond_angstrom": 2.032, "share_of_its_oxygens_on_Si": 0.08, "share_of_its_oxygens_on_Hf": 0.75}}, "Si_O_Si_bridges": 45, "oxygens_on_one_Si": 6, "O_O_bonds": 0}, "structure_from_the_learned_potentials": {"cell_angstrom": [10.5, 10.5, 30.0], "elements": "O O Si O O O O Si O O O Si O O O Si O Si Si O O O O O O O Si O Si Si O O O Si O O Si O Si O Si O O O O Si O O Si O Si O O O O Si O O Si O O Si Si O O Si Si O Si Si O O O Hf O Hf O Hf Hf Hf Hf Hf O O O O O Hf O O O O O O O Hf O Hf O Hf O Hf O O Hf O Hf O Hf O O O Hf O O O O Hf O O O O O Hf O Hf Hf O O O Hf O Hf O O O O Hf O Hf O O O O O U Rb Rb O Rb Rb U Rb O O O O O Rb O O", "tags": "01110110011110011111010011011001010100000110011000001100011110110000110111122212122222121112121122212221112212111122212212121121121111112222212111111111111111111", "positions_angstrom": [[8.967, 6.445, 8.419], [0.472, 10.11, 13.299], [1.309, 3.589, 12.212], [5.067, 6.677, 10.031], [9.405, 0.626, 8.305], [8.823, 6.443, 12.681], [9.085, 4.969, 10.472], [9.169, 3.607, 6.55], [5.308, 5.463, 5.592], [5.074, 0.725, 14.543], [7.826, 9.036, 12.648], [7.671, 7.487, 13.229], [5.666, 9.57, 11.044], [7.286, 8.563, 8.183], [1.901, 3.538, 7.832], [0.022, 0.823, 12.442], [4.516, 3.045, 13.64], [2.06, 4.312, 9.254], [9.476, 10.379, 9.738], [3.111, 9.704, 10.145], [4.008, 9.13, 7.672], [3.624, 4.68, 9.29], [6.119, 5.39, 8.024], [0.86, 5.498, 9.092], [4.066, 0.954, 12.012], [7.998, 10.416, 10.362], [3.455, 10.267, 8.667], [7.927, 3.908, 12.654], [4.446, 0.072, 10.741], [6.698, 5.622, 6.472], [3.082, 10.198, 5.51], [0.038, 0.446, 10.772], [2.336, 0.606, 7.844], [7.23, 9.252, 11.175], [7.866, 4.524, 6.125], [9.078, 1.537, 12.718], [9.377, 0.523, 6.678], [7.292, 7.122, 6.116], [1.704, 3.716, 6.23], [3.676, 7.601, 5.376], [1.979, 0.696, 6.249], [1.107, 2.056, 12.615], [6.249, 6.999, 12.601], [3.804, 6.419, 7.556], [4.608, 0.813, 9.19], [3.975, 4.572, 13.463], [6.462, 1.699, 12.368], [8.884, 2.026, 6.226], [8.414, 7.812, 9.094], [9.402, 3.874, 8.135], [4.685, 5.792, 8.747], [0.396, 0.261, 6.101], [1.652, 3.558, 10.595], [4.615, 5.088, 12.048], [2.661, 4.949, 5.667], [9.754, 5.168, 9.04], [0.123, 4.007, 5.868], [0.001, 4.484, 12.52], [7.749, 2.342, 13.156], [3.725, 7.64, 12.188], [7.659, 7.798, 10.489], [7.172, 8.71, 6.549], [9.019, 4.94, 12.108], [2.371, 4.325, 13.14], [8.358, 9.813, 6.18], [4.127, 9.036, 6.055], [3.829, 6.07, 5.973], [2.122, 2.226, 5.673], [4.854, 6.668, 11.726], [5.05, 1.597, 13.198], [5.762, 9.239, 5.883], [9.752, 8.78, 9.274], [7.48, 6.781, 20.446], [9.101, 5.515, 20.553], [7.798, 7.663, 14.803], [3.87, 9.365, 23.089], [0.368, 5.483, 24.569], [2.117, 1.528, 24.192], [3.989, 2.83, 18.709], [7.365, 4.121, 23.099], [7.11, 8.315, 19.254], [2.118, 6.78, 24.197], [9.108, 5.531, 22.617], [7.37, 7.928, 24.624], [9.106, 0.28, 22.606], [0.368, 7.926, 24.62], [2.3, 4.216, 18.904], [0.367, 4.117, 23.094], [7.727, 7.702, 17.421], [0.408, 1.713, 20.575], [5.433, 7.014, 18.936], [5.62, 8.25, 22.808], [9.122, 1.647, 18.81], [2.116, 5.53, 22.614], [0.434, 4.424, 20.943], [2.165, 0.476, 20.425], [7.365, 2.676, 24.621], [7.367, 9.366, 23.089], [9.114, 3.004, 22.805], [7.354, 2.983, 19.108], [9.117, 8.25, 22.805], [0.366, 9.366, 23.09], [7.362, 0.234, 24.563], [5.564, 4.209, 18.983], [0.532, 8.38, 19.002], [3.84, 6.859, 20.912], [9.113, 1.53, 24.191], [5.616, 3.004, 22.808], [6.179, 1.617, 16.224], [5.619, 5.532, 22.615], [2.227, 7.025, 18.92], [3.858, 4.386, 20.974], [3.832, 8.224, 19.483], [4.349, 2.439, 16.829], [3.869, 0.231, 24.562], [2.119, 3.001, 22.802], [0.368, 2.674, 24.614], [9.088, 0.372, 20.428], [5.615, 0.281, 22.604], [3.868, 7.925, 24.619], [7.302, 4.317, 20.956], [2.118, 8.251, 22.805], [7.36, 9.572, 20.931], [5.619, 6.78, 24.202], [7.026, 10.292, 16.588], [5.557, 5.586, 20.468], [5.615, 1.526, 24.192], [9.715, 10.46, 15.836], [5.475, 9.509, 19.082], [0.359, 0.233, 24.562], [5.63, 0.504, 20.468], [0.016, 8.088, 17.109], [2.197, 5.557, 20.436], [10.497, 6.865, 20.15], [0.383, 9.652, 20.846], [7.274, 2.976, 17.164], [7.364, 5.484, 24.579], [9.116, 6.781, 24.201], [3.864, 2.673, 24.621], [3.868, 4.117, 23.096], [2.114, 0.278, 22.609], [0.431, 3.35, 17.079], [3.867, 5.483, 24.571], [3.813, 9.62, 21.005], [2.098, 1.65, 18.649], [0.386, 2.901, 18.856], [1.142, 7.956, 11.916], [1.037, 7.794, 7.355], [4.122, 5.508, 14.716], [1.707, 5.707, 16.089], [6.452, 5.389, 16.182], [8.721, 9.09, 16.445], [2.028, 1.184, 15.333], [3.883, 1.617, 20.468], [9.072, 4.284, 18.992], [2.237, 9.55, 18.958], [5.769, 1.617, 18.773], [7.409, 1.57, 20.689], [4.642, 8.438, 14.618], [7.337, 2.308, 14.694], [9.031, 9.371, 18.951]]}, "structure_after_r2SCAN": {"cell_angstrom": [10.5, 10.5, 30.0], "elements": "O O Si O O O O Si O O O Si O O O Si O Si Si O O O O O O O Si O Si Si O O O Si O O Si O Si O Si O O O O Si O O Si O Si O O O O Si O O Si O O Si Si O O Si Si O Si Si O O O Hf O Hf O Hf Hf Hf Hf Hf O O O O O Hf O O O O O O O Hf O Hf O Hf O Hf O O Hf O Hf O Hf O O O Hf O O O O Hf O O O O O Hf O Hf Hf O O O Hf O Hf O O O O Hf O Hf O O O O O U Rb Rb O Rb Rb U Rb O O O O O Rb O O", "tags": "01110110011110011111010011011001010100000110011000001100011110110000110111122212122222121112121122212221112212111122212212121121121111112222212111111111111111111", "positions_angstrom": [[8.967, 6.445, 8.419], [0.545, 9.98, 13.189], [1.36, 3.497, 12.209], [5.055, 6.646, 10.047], [9.405, 0.626, 8.305], [8.833, 6.324, 12.599], [9.097, 4.868, 10.459], [9.169, 3.607, 6.55], [5.308, 5.463, 5.592], [5.131, 0.447, 14.397], [7.803, 8.907, 12.682], [7.674, 7.33, 13.189], [5.678, 9.524, 11.035], [7.286, 8.563, 8.183], [1.901, 3.538, 7.832], [0.083, 0.722, 12.392], [4.606, 2.896, 13.657], [2.06, 4.302, 9.256], [9.484, 10.366, 9.733], [3.13, 9.662, 10.125], [4.008, 9.13, 7.672], [3.621, 4.676, 9.277], [6.119, 5.39, 8.024], [0.86, 5.498, 9.092], [4.072, 0.93, 11.965], [8.029, 10.36, 10.411], [3.455, 10.267, 8.667], [8.006, 3.757, 12.685], [4.461, 0.028, 10.723], [6.698, 5.622, 6.472], [3.082, 10.198, 5.51], [0.077, 0.459, 10.712], [2.336, 0.606, 7.844], [7.237, 9.196, 11.208], [7.866, 4.524, 6.125], [9.124, 1.384, 12.713], [9.377, 0.523, 6.678], [7.292, 7.122, 6.116], [1.704, 3.716, 6.23], [3.676, 7.601, 5.376], [1.979, 0.696, 6.249], [1.14, 1.971, 12.602], [6.257, 6.868, 12.562], [3.804, 6.419, 7.556], [4.608, 0.813, 9.19], [4.054, 4.415, 13.456], [6.512, 1.584, 12.312], [8.884, 2.026, 6.226], [8.414, 7.812, 9.094], [9.402, 3.874, 8.135], [4.685, 5.792, 8.747], [0.396, 0.261, 6.101], [1.674, 3.524, 10.586], [4.655, 4.958, 12.031], [2.661, 4.949, 5.667], [9.754, 5.168, 9.04], [0.123, 4.007, 5.868], [0.062, 4.418, 12.503], [7.792, 2.171, 13.155], [3.715, 7.497, 12.239], [7.658, 7.759, 10.481], [7.172, 8.71, 6.549], [9.057, 4.808, 12.092], [2.444, 4.198, 13.134], [8.358, 9.813, 6.18], [4.127, 9.036, 6.055], [3.829, 6.07, 5.973], [2.122, 2.226, 5.673], [4.849, 6.555, 11.739], [5.104, 1.453, 13.157], [5.762, 9.239, 5.883], [9.748, 8.774, 9.26], [7.535, 5.858, 20.396], [9.135, 4.615, 20.585], [7.833, 7.352, 14.762], [3.885, 8.414, 23.103], [0.384, 4.532, 24.583], [2.132, 0.577, 24.206], [4.009, 1.996, 18.826], [7.381, 3.17, 23.113], [7.109, 7.434, 19.275], [2.134, 5.829, 24.211], [9.124, 4.58, 22.631], [7.386, 6.977, 24.638], [9.121, -0.671, 22.62], [0.383, 6.975, 24.633], [2.295, 3.372, 18.906], [0.383, 3.166, 23.108], [7.594, 7.089, 17.346], [0.408, 0.752, 20.612], [5.456, 6.144, 18.981], [5.636, 7.299, 22.822], [9.133, 0.783, 18.838], [2.132, 4.579, 22.627], [0.458, 3.464, 20.941], [2.172, -0.428, 20.454], [7.381, 1.724, 24.635], [7.383, 8.415, 23.103], [9.13, 2.053, 22.819], [7.376, 2.109, 19.173], [9.132, 7.299, 22.819], [0.382, 8.414, 23.104], [7.378, -0.718, 24.577], [5.584, 3.363, 19.023], [0.561, 7.487, 19.038], [3.846, 5.943, 20.919], [9.129, 0.579, 24.205], [5.631, 2.053, 22.821], [6.22, 1.078, 16.157], [5.634, 4.581, 22.629], [2.247, 6.151, 18.924], [3.864, 3.45, 20.954], [3.85, 7.336, 19.503], [4.385, 1.714, 16.904], [3.885, -0.72, 24.576], [2.135, 2.05, 22.816], [0.383, 1.723, 24.628], [9.113, -0.505, 20.468], [5.63, -0.67, 22.617], [3.884, 6.974, 24.633], [7.338, 3.399, 20.967], [2.133, 7.3, 22.819], [7.356, 8.646, 20.948], [5.635, 5.828, 24.216], [7.078, 9.778, 16.474], [5.578, 4.699, 20.493], [5.631, 0.575, 24.206], [9.874, 9.741, 15.941], [5.489, 8.645, 19.066], [0.375, -0.718, 24.576], [5.647, -0.398, 20.496], [-0.022, 7.302, 17.142], [2.2, 4.678, 20.459], [10.573, 5.924, 20.175], [0.406, 8.697, 20.859], [7.303, 2.284, 17.231], [7.38, 4.533, 24.593], [9.132, 5.83, 24.215], [3.88, 1.722, 24.635], [3.883, 3.166, 23.11], [2.13, -0.673, 22.623], [0.448, 2.456, 17.102], [3.883, 4.532, 24.585], [3.832, 8.695, 21.02], [2.107, 0.801, 18.698], [0.403, 2.044, 18.902], [1.117, 7.553, 12.462], [1.192, 7.841, 7.601], [4.24, 5.31, 14.733], [1.923, 4.838, 16.32], [6.663, 4.725, 16.072], [8.739, 8.477, 16.544], [1.969, 0.628, 15.393], [3.886, 0.697, 20.516], [9.131, 3.403, 19.014], [2.251, 8.672, 18.961], [5.781, 0.799, 18.861], [7.438, 0.654, 20.74], [4.816, 8.098, 14.835], [7.344, 2.075, 14.678], [9.036, 8.515, 18.982]]}, "run_times": ["melt and quench of 2 cells with the learned potential PET-MAD, 64 runs (161 atoms): 2,244 to 7,553 s each on 4 vCPUs (AMD EPYC, Intel Xeon).", "r²SCAN relaxation, 122 runs (161 atoms): 326 to 2,683 s each on 16 vCPUs (AMD EPYC, Intel Xeon).", "HSE06 single point, 2 runs (161 atoms): 611 to 837 s each on 16 vCPUs (AMD EPYC)."]}